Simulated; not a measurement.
{"formula": "Ba3Rh7Zn2", "space_group": "R-3m", "property": "plasma frequency and Fermi velocity", "method": {"name": "r²SCAN", "program": "The DFT code and BoltzTraP2 26.3.1", "known_error": "In our tests on 28 metals, its plasma frequencies missed the measured ones by 13% in the median and were mostly too high, most of all in the magnets Fe and FeSn, at 1.7 and 2.6 times the measured."}, "notes": ["BoltzTraP2 interpolated the bands from 826 irreducible k-points. The sums over the Fermi surface are at 300 K, without spin–orbit coupling. The plasma frequency is Drude's, unscreened. All electrons are taken to have one mean free path λ, which isn't calculated. Correlations that make electrons heavier are left out."], "structure": {"cell": {"a": 5.589, "c": 25.333}, "sites": [["Ba", "3a", 0, 0, 0], ["Ba", "6c", 0, 0, 0.1394], ["Rh", "3b", 0, 0, 0.5], ["Rh", "18h", 0.1652, 0.8348, 0.253], ["Zn", "6c", 0, 0, 0.3348]], "relaxed_in": "r²SCAN", "starting_structure": "a calculated one from the Alexandria database"}, "values": {"plasma_frequency_eV": 2.93, "rms_fermi_velocity_1e5_m_per_s": 2.8, "resistivity_times_mean_free_path_1e-16_ohm_m2": 17.2, "lowest_plasma_frequency_eV": 1.58, "highest_plasma_frequency_eV": 3.41, "resistivity_times_mean_free_path_along_best_axis_1e-16_ohm_m2": 12.9, "resistivity_times_mean_free_path_along_worst_axis_1e-16_ohm_m2": 53.4}, "ground_state": {"method": "r²SCAN", "program": "dft", "energy_above_hull_meV_per_atom": 23, "magnetic_order": "none"}, "notes_on_the_results": {"notes": ["The plasma frequency is 3.41 eV in the ab plane and 1.58 along c, with a root mean square of 2.93. On their own k-mesh, these sums have 0.80 states per eV and atom at the Fermi level.", "The resistivity times λ is 12.9 × 10⁻¹⁶ Ω m² in the ab plane and 53.4 along c, with a harmonic mean of 17.2."]}, "run_times": {"this_property": ["r²SCAN single point with band energies (12 atoms, 196 k-points, bands at 42 k-points): 34 s on 4 vCPUs (Intel Xeon).", "r²SCAN single point with band energies, 6 runs (12 atoms, 196 k-points): from 20 s (bands at 132 k-points) to 59 s (bands at 826 k-points) on 16 vCPUs (Intel Xeon), summing to 3.7 min.", "BoltzTraP2, band interpolation and Boltzmann transport, 4 runs (12 atoms): from 5 s (15 bands, 266 irreducible k-points) to 7 s (15 bands, 826 irreducible k-points) on 4 vCPUs (AMD EPYC), summing to 25 s.", "Together these used 63 vCPU-minutes."]}}